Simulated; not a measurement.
{"formula": "C24H22O4", "space_group": "P-1", "property": "spin–orbit splittings at the band edges", "method": {"name": "r²SCAN with spin–orbit coupling", "program": "dft", "known_error": "In our tests on 11 semiconductors with no atom heavier than tellurium, r²SCAN's split-off energies were typically 5% under the measured ones (in Carrier and Wei, arXiv:cond-mat/0403409), while its gaps are usually too narrow, and its spin splittings have had only one test against measurement (Sakano et al., arXiv:1205.3005)."}, "notes": ["The bands, and so the gap, were made self-consistent with spin–orbit coupling, with no atom moved.", "The crystal has an inversion, which with time reversal keeps every level twofold, so no band's spins are split.", "Coordinates of k are in the reciprocal axes of the conventional cell.", "The remaining notes are on the crystal's structure and ground state.", "In a crystal of molecules, the gap in r²SCAN+rVV10 was typically 35 to 45% narrower than by G₀W₀ in our tests."], "values": {"r²SCAN_gap_without_the_coupling_eV": 3.2, "r²SCAN_gap_with_the_coupling_eV": 3.2, "valence_top_at": "zone-boundary point k = (0, 0.5, 0)", "conduction_bottom_at": "zone-boundary point k = (0.5, −0.5, 0)", "valence_spin_splitting_meV": 0, "valence_spin_splitting_coefficient_α_eV_Å": 0, "conduction_spin_splitting_meV": 0, "conduction_spin_splitting_coefficient_α_eV_Å": 0}, "structure": {"cell": {"a": 8.063, "b": 8.08, "c": 8.278, "alpha": 116.36, "beta": 106.44, "gamma": 99.76}, "sites": [["C", "2i", 0.0107, 0.0218, 0.2342], ["C", "2i", 0.0571, 0.3258, 0.8359], ["C", "2i", 0.0569, 0.885, 0.2814], ["C", "2i", 0.1126, 0.2214, 0.3555], ["C", "2i", 0.2128, 0.9535, 0.4532], ["C", "2i", 0.2305, 0.3964, 1.0128], ["C", "2i", 0.2642, 0.2869, 0.5298], ["C", "2i", 0.3173, 0.6248, 0.6311], ["C", "2i", 0.3159, 0.1504, 0.5753], ["C", "2i", 0.3564, 0.8557, 0.9746], ["C", "2i", 0.4133, 0.8188, 0.8215], ["C", "2i", 0.4426, 0.0356, 0.1515], ["H", "2i", 0.1086, 0.0259, 0.8978], ["H", "2i", 0.0726, 0.3233, 0.3145], ["H", "2i", 0.1681, 0.588, 0.5822], ["H", "2i", 0.2097, 0.3406, 0.1063], ["H", "2i", 0.2491, 0.8481, 0.4902], ["H", "2i", 0.2427, 0.7429, 0.9528], ["H", "2i", 0.2825, 0.5561, 0.0991], ["H", "2i", 0.3347, 0.3449, 0.9649], ["H", "2i", 0.3552, 0.6256, 0.5143], ["H", "2i", 0.3973, 0.0629, 0.2697], ["H", "2i", 0.4352, 0.2031, 0.7092], ["O", "2i", 0.014, 0.4396, 0.7853], ["O", "2i", 0.3688, 0.4768, 0.6641]], "relaxed_in": "r²SCAN+rVV10", "starting_structure": "a measured one from the Crystallography Open Database"}, "ground_state": {"method": "r²SCAN+rVV10", "program": "dft", "energy_above_hull_meV_per_atom": 185, "magnetic_order": "none"}, "notes_on_the_results": {"notes": ["Without the coupling, neither edge is a threefold level that lies clear of the other bands, so no split-off energy is given."]}, "run_times": {"this_property": ["r²SCAN single point, 2 runs (50 atoms): 6 s (3×3×3 k-mesh) and 15 s (120 k-points) on 16 vCPUs (AMD EPYC).", "r²SCAN single point with band energies, 3 runs (50 atoms, 3×3×3 k-mesh): from 11 s (bands at 120 k-points) to 11 s (bands at 45 k-points) on 16 vCPUs (AMD EPYC), summing to 33 s.", "r²SCAN+SOC single point with band energies (50 atoms, 3×3×3 k-mesh, with a search for the band edges over many further k-points): 16 s on 16 vCPUs (AMD EPYC).", "Together these used 19 vCPU-minutes."]}}